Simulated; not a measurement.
{"formula": "SiP2", "space_group": "Pbam", "property": "orbital make-up of the electronic states", "method": {"name": "r²SCAN+rVV10, with Löwdin's projections of the states", "program": "our DFT code", "known_error": "In our tests on 61 crystals, our DFT code and VASP agreed within 0.05 eV on a centre and 1 point on a share nine times in ten, but another choice of orbitals often changes a share by 10 to 60% of itself, and typically moves a centre by 0.1 eV, or by 0.3 for an early metal's d and 0.7 for a metal's p."}, "notes": ["Our DFT code projects the states on free atoms' orbitals, made orthogonal by Löwdin's method, and our own script averages over energy, so counts and shares are approximate.", "A shell's centre is the mean energy of the middle 80% of its filled states, over all its element's atoms, and its marks are the means around their 10% and 90% points. Its count includes its share of the bonds, so a formally empty shell has one too.", "Energies are from the valence-band top, and states are counted down to −17 eV. A shell may have gaps between its marks, so its centre is a mean and needn't be a level. Weight in a distant band can pull a mark far out, and the centre too.", "The shares of the highest filled and the lowest empty state are means over any states that are degenerate with them. Those within 0.3 eV can differ, since a flatter band nearby can outweigh that state.", "The remaining notes are on the crystal's structure and ground state.", "The gap in r²SCAN+rVV10 is typically 20 to 30% too narrow, by our tests."], "caution": "Some of these results are doubtful; see the notes after them.", "structure": {"cell": {"a": 9.917, "b": 14.535, "c": 3.439}, "sites": [["Si", "4g", 0.093, 0.1505, 0], ["Si", "4h", 0.1895, 0.7661, 0.5], ["P", "4g", 0.1709, 0.2959, 0], ["P", "4g", 0.2277, 0.5529, 0], ["P", "4h", 0.0422, 0.8849, 0.5], ["P", "4h", 0.1109, 0.6145, 0.5]], "relaxed_in": "r²SCAN+rVV10", "starting_structure": "a calculated one from the Materials Project"}, "values": {"filled_shells": {"Si 3p": {"electrons_per_atom": 2.5, "centre_eV": null, "lower_mark_eV": null, "upper_mark_eV": -1.5}, "P 3p": {"electrons_per_atom": 3.5, "centre_eV": -3.38, "lower_mark_eV": -8.2, "upper_mark_eV": -0.9}}, "shares_within_0.3_eV_of_the_valence_band_top_percent": {"P 3p": 76, "Si 3p": 12, "the rest": 12}, "shares_within_0.3_eV_of_the_conduction_band_bottom_percent": {"P 3p": 43, "Si 3p": 24, "the rest": 33}, "shares_of_the_highest_filled_state_percent": {"P 3p": 80, "Si 3p": 9, "the rest": 11}, "shares_of_the_lowest_empty_state_percent": {"P 3p": 38, "Si 3p": 18, "the rest": 44}}, "ground_state": {"method": "r²SCAN+rVV10", "program": "our DFT code", "energy_above_hull_meV_per_atom": 23, "magnetic_order": "none"}, "notes_on_the_results": {"notes": ["Part of Si 3p lies far down, among the s bands, which pull its lower mark down to −11.9 eV, and can pull its centre too, which comes out at −5.28 eV, so neither is given as a value.", "The rest of the states lies in shells that aren't named, such as most elements' outer s, or in no orbital, as between the atoms. At the lowest empty state it is so large that the named shells are a poor description.", "The remaining notes are on the crystal's structure and ground state.", "The crystal lies 23 meV per atom above another structure of this formula, a measured one (COD 8104412) in space group Pa-3, whose strongest bonds, judged by their lengths, form a three-dimensional network."]}, "run_times": {"this_property": ["Our DFT code, r²SCAN+rVV10 single point with density of states (24 atoms, 63 k-points, 384-point k-mesh for the density of states): 42 s on 16 vCPUs (AMD EPYC)."]}}